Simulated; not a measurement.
{"property": "hyperfine couplings of a paramagnetic defect, as ESR and ENDOR would see them", "host": "zinc-blende GaAs", "formula": "GaAs", "defect": "Ga on a site of As next to S on a site of As", "symbol": "Ga_As–S_As", "charge": 1, "spin_S": "1", "method": "Every coupling is calculated by DFT, and not measured, in the plane-wave PAW program VASP 6.6.1 (a patched build), with the tensors as in Szász, Hornos, Marsman and Gali (Phys. Rev. B 88, 075202). Each is under its method's name: the screened hybrid HSE06; DD-PBE0, an unscreened hybrid with a share of 1/ε∞ = 0.086 of exact exchange (with ε∞ from r²SCAN in our DFT code); the meta-GGA r²SCAN; or the GGA PBEsol. With less exact exchange a trapped carrier tends to spread further. The cell has 216 sites, on r²SCAN's lattice from our DFT code, with one mean-value k-point, a cutoff of 280 eV and the PAW files As_GW, Ga_GW and S_GW. The starting structure and the spin came from an earlier search over sites, shapes and spins, in r²SCAN and HSE06 in our DFT code. HSE06 relaxed it at that spin, aiming at forces under 0.05 eV/Å. Each method was then made self-consistent at that one structure and spin, from HSE06's orbitals. To show the one k-point's error, which is probably smaller in the hybrids, PBEsol was also run on a 2×2×2 Monkhorst–Pack mesh. It leaves out the frozen core's polarisation at As, Ga and S. No quadrupole coupling is given for Ga, as the field gradient there depends too much on the PAW file or on spin–orbit coupling. No zero-field splitting is given, since this method can't give one for spins on heavier atoms or on separate anions. The calculation is scalar-relativistic, with no spin–orbit coupling, and so has no g shift and no orbital term. It has no vibrations either. Nuclear spins, moments and abundances are from EasySpin's table, after Stone (IAEA INDC(NDS)-0658 and 0650).", "lab_check": "For nuclei other than transition-metal guests' own, the method passed its check against 73 measured couplings of 45 centres: HSE06's median error in a coupling's size was 7%, with 65 within 30%. DD-PBE0's was 7%, r²SCAN's 10% and PBEsol's 19%. HSE06's median error in 16 measured quadrupole couplings' sizes was 8%, and 58 of 71 centres had the point group of their source's model. Signs weren't checked, and many of the measured values were read from abstracts or from others' tables. Another 8 measured centres have no finished calculation.", "known_error": "In tests in HSE06 on a few centres, the largest coupling of the atom with the most spin changed by up to 7% in a cell twice as large (5 centres, in SiC, AlN, Si₃N₄ and HfO₂), by up to 3% with a higher cutoff and finer grids (9 centres), and by under 1% when relaxed further (10). In the first two of those tests, weaker couplings changed by up to 11% and 6%. All of those were at the Γ point. For five more centres in smaller cells of InGaZnO₄, In₂O₃ and ZnO, three of them at a mean-value point, the higher cutoff and finer grids changed none by over 4%. In narrower gaps the spin reaches further, and the errors are larger: for Se⁺ in Si, in PBEsol, 512 sites on a mesh changed the nearest Si's coupling by about 20%, and a weaker one by over a factor of two. Each PAW file was tested on a few small radicals or free ions, against all-electron X2C in PySCF in the same functional, with the coupling's operator by our own code. Each isotope below has VASP's error in a for the worst test with s-like spin, and for the worst with pure p or d spin, whose a comes from polarisation alone, where there was such a test. Those errors are percentages of the all-electron HSE06 value, and a positive one lies on the side away from zero. With p or d spin, much of r²SCAN's and PBEsol's difference from HSE06 in a is this error in the core's treatment, so b and the atoms' spins compare the functionals more fairly. The field gradients weren't tested in that way. Quadrupole couplings of B, Zn, Ga, Ge and In may be somewhat off. Searching 61 defects again, with three times the random moves, found a lower state at 7 of their 183 stable charges (4%).", "definitions": "Couplings are for H = S·A·I, with the state's whole spin S, and include the sign of the isotope's magnetic moment. The isotropic part a is the contact term. The axial part b is half of the dipolar principal value of largest size, so an axial tensor has a + 2b along its axis and a − b across it. At g = 2, 28.0 MHz splits a line by 1 mT. Vzz is the electric field gradient's principal value of largest size, and η is |Vxx − Vyy|/|Vzz|. In the methods other than HSE06, b and Vzz are from the principal values whose axes lie nearest to HSE06's. An atom's spin is the net spin, in electrons, of all the space that is nearer to it than to any other atom, so a vacancy's is shared among its neighbours. The parts by angular momentum are those within its PAW sphere, which misses much of a diffuse orbital and can take in some of a neighbour's. Places are in Å from the defect's middle. They and the axes are in the Cartesian frame of the primitive cell below. A small v is a vacancy.", "notes": ["Another state, with S = 0, was relaxed too, and in HSE06 lies 0.02 eV above this one, which is too close to tell which is the ground state."], "structure_in_HSE06": {"in_words": "One Ga lies on a 4-fold site of As, with 4 Ga at 2.39 to 2.52 Å. One S lies on a 4-fold site of As, with 4 Ga at 2.44 to 2.50 Å. Those two atoms are 4.03 Å apart.", "atoms_as_element_x_y_z_spin": ["Ga 0.00 1.42 -1.42 0.49", "S 0.00 -1.42 1.42 0.00", "Ga 1.39 0.05 -0.05 0.01", "Ga 1.44 -2.82 2.82 0.00", "Ga -1.42 0.06 2.79 0.00", "Ga -1.42 -2.80 -0.06 0.00", "Ga -1.46 0.07 -2.97 0.19", "Ga -1.46 2.97 -0.07 0.19", "Ga 1.37 2.92 -2.92 0.16"]}, "spin_on_all_atoms_by_element": {"HSE06": {"As": 0.77, "Ga": 1.23, "S": 0.0}, "DD-PBE0": {"As": 0.86, "Ga": 1.14, "S": 0.0}, "r²SCAN": {"As": 0.84, "Ga": 1.15, "S": 0.0}, "PBEsol": {"As": 0.94, "Ga": 1.06, "S": 0.01}, "PBEsol on the mesh": {"As": 0.91, "Ga": 1.08, "S": 0.01}}, "isotopes": {"⁶⁹Ga": {"I": "3/2", "γ/2π_MHz/T": 10.248, "Q_barn": 0.171, "natural_abundance_percent": 60.108, "tests_on_radicals": {"with s-like spin": {"all_electron_a_in_HSE06_MHz": 1783, "VASP's_error_percent": {"HSE06": 1, "r²SCAN": -4, "PBEsol": 1}}, "with pure p spin": {"all_electron_a_in_HSE06_MHz": -310, "VASP's_error_percent": {"HSE06": 6, "r²SCAN": 39, "PBEsol": 2}}, "VASP's_error_in_b_in_HSE06_percent": 3}}, "³³S": {"I": "3/2", "γ/2π_MHz/T": 3.272, "Q_barn": -0.0678, "natural_abundance_percent": 0.76, "tests_on_radicals": {"with s-like spin": {"all_electron_a_in_HSE06_MHz": 230, "VASP's_error_percent": {"HSE06": 1, "r²SCAN": -3, "PBEsol": 3}}, "with pure p spin": {"all_electron_a_in_HSE06_MHz": 34.3, "VASP's_error_percent": {"HSE06": -1, "r²SCAN": -18, "PBEsol": 18}}, "VASP's_error_in_b_in_HSE06_percent": 0}}, "⁷⁵As": {"I": "3/2", "γ/2π_MHz/T": 7.315, "Q_barn": 0.314, "natural_abundance_percent": 100.0, "tests_on_radicals": {"with s-like spin": {"all_electron_a_in_HSE06_MHz": 1127, "VASP's_error_percent": {"HSE06": 2, "r²SCAN": -3, "PBEsol": 3}}, "with pure p spin": {"all_electron_a_in_HSE06_MHz": -25.0, "VASP's_error_percent": {"HSE06": 43, "r²SCAN": 218, "PBEsol": -30}}, "VASP's_error_in_b_in_HSE06_percent": 1}}}, "about_the_shells": "No symmetry was imposed on the runs. The approximate point group has those of the crystal's operations that keep the nearby atoms within 0.07 Å (0.2 Å in a flexible network, if its bonds match), and the main spins and their couplings within 15%, in HSE06 or on a mesh if one was run. Spins and tensors are averaged over it, since the supercell and its k-point often have less symmetry than the defect. Where they split like nuclei by more than that, the group found is too low. A shell is the nuclei of one element that lie about as far from the defect's middle and whose principal values match within about 5% of the largest, by symmetry or by chance. Its values are their mean, and its place, neighbours and axis are those of one of them. Only the defect's own atoms, those with the most spin and the most strongly coupled are given, and none that lies nearly as close to the defect's image in the next cell. The values are for one frozen structure, whose spin can be gathered on fewer atoms than ESR finds. A real centre that hops or tunnels between like distortions shows their average, and one on another of the host's sites may differ.", "approximate_point_group": "Cs", "shells": [{"nucleus": "⁶⁹Ga", "count": 1, "role": "the defect's own and the one with the most spin in HSE06", "place_Å": "0.00 1.42 -1.42", "neighbours": "4 Ga at 2.39 to 2.52 Å", "spin_on_each_atom": {"HSE06": 0.491, "DD-PBE0": 0.431, "r²SCAN": 0.449, "PBEsol": 0.373, "PBEsol on the mesh": 0.377}, "spin_in_its_sphere_in_HSE06": {"s": -0.002, "p": 0.414, "d": 0.021}, "isotropic_a_MHz": {"DD-PBE0": -58.3, "PBEsol": -17.1, "PBEsol on the mesh": -19.7}, "axial_b_MHz": {"HSE06": -40.3, "DD-PBE0": -35.3, "r²SCAN": -38.9, "PBEsol": -30.0, "PBEsol on the mesh": -28.2}, "principal_values_in_HSE06_MHz": [-170, -50.7, -47.3], "axis_of_b_in_HSE06": "0.43 -0.64 0.64"}, {"nucleus": "³³S", "count": 1, "role": "the defect's own", "place_Å": "0.00 -1.42 1.42", "from_the_nearest_atom_with_the_most_spin_Å": 4.03, "neighbours": "4 Ga at 2.44 to 2.50 Å", "spin_on_each_atom": {"HSE06": 0.002, "DD-PBE0": 0.004, "r²SCAN": 0.004, "PBEsol": 0.006, "PBEsol on the mesh": 0.006}, "spin_in_its_sphere_in_HSE06": {"p": 0.003}, "isotropic_a_MHz": {"HSE06": -0.85, "DD-PBE0": -0.64, "r²SCAN": -0.34, "PBEsol": -0.43, "PBEsol on the mesh": -0.4}, "axial_b_MHz": {"HSE06": 0.2, "DD-PBE0": 0.25, "r²SCAN": 0.24, "PBEsol": 0.29, "PBEsol on the mesh": 0.22}, "principal_values_in_HSE06_MHz": [-1.08, -1.02, -0.46], "axis_of_b_in_HSE06": "0.80 0.42 -0.42", "quadrupole_coupling_eQVzz/h_MHz": {"HSE06": 3.36, "DD-PBE0": 3.39, "r²SCAN": 3.29, "PBEsol": 3.34, "PBEsol on the mesh": 3.2}, "η_in_HSE06": 0.35}, {"nucleus": "⁶⁹Ga", "count": 2, "place_Å": "-1.46 2.97 -0.07", "from_the_nearest_atom_with_the_most_spin_Å": 2.52, "neighbours": "3 As at 2.43 to 2.47 Å and 1 Ga at 2.52 Å", "spin_on_each_atom": {"HSE06": 0.191, "DD-PBE0": 0.168, "r²SCAN": 0.173, "PBEsol": 0.147, "PBEsol on the mesh": 0.151}, "spin_in_its_sphere_in_HSE06": {"s": 0.02, "p": 0.14, "d": 0.017}, "isotropic_a_MHz": {"HSE06": 134, "DD-PBE0": 124, "PBEsol": 123, "PBEsol on the mesh": 124}, "axial_b_MHz": {"HSE06": 30.4, "DD-PBE0": 26.1, "r²SCAN": 28.7, "PBEsol": 21.9, "PBEsol on the mesh": 22.3}, "principal_values_in_HSE06_MHz": [195, 104, 103], "axis_of_b_in_HSE06": "-0.56 0.58 0.59"}, {"nucleus": "⁶⁹Ga", "count": 1, "place_Å": "1.37 2.92 -2.92", "from_the_nearest_atom_with_the_most_spin_Å": 2.52, "neighbours": "3 As at 2.44 to 2.47 Å and 1 Ga at 2.52 Å", "spin_on_each_atom": {"HSE06": 0.16, "DD-PBE0": 0.141, "r²SCAN": 0.144, "PBEsol": 0.125, "PBEsol on the mesh": 0.119}, "spin_in_its_sphere_in_HSE06": {"s": 0.018, "p": 0.113, "d": 0.015}, "isotropic_a_MHz": {"HSE06": 122, "DD-PBE0": 110, "r²SCAN": 108, "PBEsol": 108, "PBEsol on the mesh": 101}, "axial_b_MHz": {"HSE06": 24.9, "DD-PBE0": 21.4, "r²SCAN": 23.3, "PBEsol": 18.0, "PBEsol on the mesh": 16.8}, "principal_values_in_HSE06_MHz": [172, 98.2, 96.5], "axis_of_b_in_HSE06": "0.58 0.58 -0.58"}, {"nucleus": "⁶⁹Ga", "count": 1, "place_Å": "1.39 0.05 -0.05", "from_the_nearest_atom_with_the_most_spin_Å": 2.39, "neighbours": "1 Ga at 2.39 Å, 2 As at 2.47 Å and 1 S at 2.50 Å", "spin_on_each_atom": {"HSE06": 0.01, "DD-PBE0": 0.013, "r²SCAN": 0.01, "PBEsol": 0.015, "PBEsol on the mesh": 0.023}, "spin_in_its_sphere_in_HSE06": {"s": -0.01, "p": -0.002, "d": 0.01}, "isotropic_a_MHz": {"HSE06": -81.4, "DD-PBE0": -65.3, "r²SCAN": -56.1, "PBEsol": -52.1, "PBEsol on the mesh": -40.2}, "axial_b_MHz": {"HSE06": 2.14, "DD-PBE0": 1.89, "r²SCAN": 2.05, "PBEsol": 1.59, "PBEsol on the mesh": 2.43}, "principal_values_in_HSE06_MHz": [-84.4, -82.6, -77.1], "axis_of_b_in_HSE06": "-0.02 -0.71 0.71"}, {"nucleus": "⁷⁵As", "count": 2, "place_Å": "-2.81 1.46 1.34", "from_the_nearest_atom_with_the_most_spin_Å": 3.94, "neighbours": "4 Ga at 2.45 to 2.49 Å", "spin_on_each_atom": {"HSE06": 0.068, "DD-PBE0": 0.067, "r²SCAN": 0.067, "PBEsol": 0.065, "PBEsol on the mesh": 0.058}, "spin_in_its_sphere_in_HSE06": {"s": 0.002, "p": 0.037, "d": 0.001}, "isotropic_a_MHz": {"HSE06": 21.5, "DD-PBE0": 17.8, "r²SCAN": 26.1, "PBEsol": 18.2, "PBEsol on the mesh": 19.5}, "axial_b_MHz": {"HSE06": 12.3, "DD-PBE0": 11.9, "r²SCAN": 12.3, "PBEsol": 11.1, "PBEsol on the mesh": 9.8}, "principal_values_in_HSE06_MHz": [46.1, 9.78, 8.52], "axis_of_b_in_HSE06": "-0.68 -0.22 0.70", "quadrupole_coupling_eQVzz/h_MHz": {"HSE06": -25.8, "DD-PBE0": -25.0, "r²SCAN": -24.8, "PBEsol": -24.0, "PBEsol on the mesh": -20.0}, "η_in_HSE06": 0.51}, {"nucleus": "⁷⁵As", "count": 2, "place_Å": "2.82 1.47 -4.29", "from_the_nearest_atom_with_the_most_spin_Å": 4.02, "neighbours": "4 Ga at 2.45 to 2.47 Å", "spin_on_each_atom": {"HSE06": 0.065, "DD-PBE0": 0.065, "r²SCAN": 0.065, "PBEsol": 0.063, "PBEsol on the mesh": 0.056}, "spin_in_its_sphere_in_HSE06": {"s": 0.002, "p": 0.036, "d": 0.001}, "isotropic_a_MHz": {"HSE06": 18.6, "DD-PBE0": 15.3, "r²SCAN": 22.9, "PBEsol": 16.1, "PBEsol on the mesh": 17.6}, "axial_b_MHz": {"HSE06": 11.8, "DD-PBE0": 11.5, "r²SCAN": 11.9, "PBEsol": 10.8, "PBEsol on the mesh": 9.35}, "principal_values_in_HSE06_MHz": [42.3, 7.43, 6.08], "axis_of_b_in_HSE06": "0.70 -0.24 -0.67", "quadrupole_coupling_eQVzz/h_MHz": {"HSE06": 16.9, "DD-PBE0": 15.8, "r²SCAN": 15.7, "PBEsol": 14.3, "PBEsol on the mesh": 14.2}, "η_in_HSE06": 0.71}, {"nucleus": "⁷⁵As", "count": 2, "place_Å": "0.01 4.31 1.36", "from_the_nearest_atom_with_the_most_spin_Å": 4.01, "neighbours": "4 Ga at 2.45 to 2.47 Å", "spin_on_each_atom": {"HSE06": 0.063, "DD-PBE0": 0.063, "r²SCAN": 0.063, "PBEsol": 0.061, "PBEsol on the mesh": 0.057}, "spin_in_its_sphere_in_HSE06": {"s": 0.002, "p": 0.035, "d": 0.001}, "isotropic_a_MHz": {"HSE06": 15.2, "DD-PBE0": 12.5, "r²SCAN": 19.9, "PBEsol": 13.8, "PBEsol on the mesh": 15.8}, "axial_b_MHz": {"HSE06": 11.8, "DD-PBE0": 11.5, "r²SCAN": 11.8, "PBEsol": 10.7, "PBEsol on the mesh": 9.48}, "principal_values_in_HSE06_MHz": [38.9, 4.04, 2.74], "axis_of_b_in_HSE06": "0.19 0.68 0.71", "quadrupole_coupling_eQVzz/h_MHz": {"HSE06": 18.9, "DD-PBE0": 16.7, "r²SCAN": 16.7, "PBEsol": 14.3, "PBEsol on the mesh": 15.7}, "η_in_HSE06": 0.75}], "agreement_between_methods": {"about": "Each is against HSE06. The overlap is 1 − Σ|s − s′|/Σ(|s| + |s′|) over all atoms, and is 1 where their spins are the same. The counts and the mean are over the shells above that have a principal value of 5 MHz or more in HSE06, and the mean is of the changes' sizes, in the principal value whose axis lies nearest to that of HSE06's largest.", "DD-PBE0": {"overlap_of_the_atoms'_spins": 0.94, "shells_with_the_same_sign_of_a": "7 of 7", "same_strongest_shell": true, "mean_change_in_the_largest_principal_value_percent": 13}, "r²SCAN": {"overlap_of_the_atoms'_spins": 0.95, "shells_with_the_same_sign_of_a": "7 of 7", "same_strongest_shell": false, "mean_change_in_the_largest_principal_value_percent": 14}, "PBEsol": {"overlap_of_the_atoms'_spins": 0.87, "shells_with_the_same_sign_of_a": "7 of 7", "same_strongest_shell": true, "mean_change_in_the_largest_principal_value_percent": 22}}, "host_crystal": {"space_group": "F-43m", "primitive_cell_Å": ["2.8340 -2.8341 0.0000", "-2.8340 0.0000 -2.8340", "2.8340 2.8341 0.0000"], "supercell_matrix": [[3, 6, 3], [3, 0, 3], [3, 0, -3]], "nearest_image_Å": 17}, "run_times": ["a rough start in PBEsol or PBEsol+U, an HSE06 relaxation, and the couplings in HSE06 and then in the three other methods, and in PBEsol on a mesh, in VASP (216 atoms): 8,943 s on 32 vCPUs (AMD EPYC).", "a rough start in PBEsol or PBEsol+U and an HSE06 relaxation of the other state, in VASP (216 atoms): 2,741 s on 32 vCPUs (Intel Xeon)."]}